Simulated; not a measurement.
{"formula": "Zr2Ru5B2Sb", "space_group": "P4/mbm", "property": "relaxed structure and formation energy", "method": {"name": "r²SCAN", "program": "dft", "known_error": "On alloys and other crystals with few anions or none in our tests, it missed measured formation enthalpies by 0.05 eV per atom and volumes by 1.5% on average. Its competing phases and elements may have used any of our builds. Put on one zero, their energies agreed within 0.13 meV per atom in nine of ten, but about one magnetic run in fifty ended in another state."}, "notes": ["A learned potential took the relaxation's first steps, and DFT finished it. No distortion of lower symmetry was looked for, except any that an order of spins or orbitals brings, so the crystal may be unstable against one.", "The values with spin–orbit coupling rest on a further run, with no atom moved. All the others leave it out.", "The hull is built from a list of measured and predicted phases of these elements, in the same method. Most of those were relaxed by a learned potential and then loosely by DFT, which in a few left the potential's cell as it was.", "In our tests the cohesive energies of 22 transition metals missed by 0.4 eV per atom on average, and a compound carries its elements' errors in proportion.", "The states at the Fermi level are averaged over about 0.1 eV.", "A label such as Ru1 counts that element's sites, in the structure's order.", "Our list of phases has no other structure of this formula, so none was compared."], "values": {"formation_energy_eV_per_atom": -0.664, "energy_above_hull_meV_per_atom": 0, "cohesive_energy_eV_per_atom": 6.44, "band_gap_eV": 0.0, "states_at_fermi_level_per_eV_per_atom": 0.31, "unenhanced_sommerfeld_coefficient_mJ_per_K2_per_mol_of_atoms": 0.73, "density_g_per_cm3": 9.93, "volume_Å3_per_atom": 13.9, "magnetic_order": "none", "formation_energy_with_spin_orbit_eV_per_atom": -0.661, "band_gap_with_spin_orbit_eV": 0.0, "states_at_fermi_level_with_spin_orbit_per_eV_per_atom": 0.31, "dimensions_of_bonding": 3, "is_polar": false, "nearest_neighbours_Å": {"Ru–B": 2.21, "Ru–Sb": 2.68, "Zr–B": 2.73}, "neighbours": {"Zr": "3 B (1 at 2.73 and 2 at 2.85 Å), 10 Ru (2 at 2.81, 4 at 2.89 and 4 at 2.97 Å) and 2 Zr at 3.10 Å", "Ru1": "4 B at 2.24 Å, 6 Ru (4 at 2.73 and 2 at 3.10 Å) and 4 Zr at 2.81 Å", "Ru2": "2 B at 2.21 Å (89° apart), 2 Sb at 2.68 Å, 6 Ru (1 at 2.73, 1 at 2.80 and 4 at 3.10 Å) and 4 Zr (2 at 2.89 and 2 at 2.97 Å)", "B": "6 Ru (4 at 2.21 and 2 at 2.24 Å) and 3 Zr (1 at 2.73 and 2 at 2.85 Å)", "Sb": "8 Ru at 2.68 Å and 2 Sb at 3.10 Å"}, "shortest_distances_of_other_pairs_Å": {"Zr–Sb": 3.49}, "lowest_mixture_of_other_formulas": [{"formula": "Zr2Ru5B4", "space_group": "Pbam", "share_of_atoms": 0.55, "formation_energy_eV_per_atom": -0.605, "structure_is_by_analogy": true}, {"formula": "Zr2Ru3Sb2", "space_group": "R3m", "share_of_atoms": 0.35, "formation_energy_eV_per_atom": -0.698, "structure_is_from": "OQMD"}, {"formula": "Ru", "share_of_atoms": 0.1}], "energy_above_that_mixture_meV_per_atom": -87}, "structure": {"cell": {"a": 9.47, "c": 3.099}, "sites": [["Zr", "4g", 0.1753, 0.6753, 0], ["Ru", "2c", 0, 0.5, 0.5], ["Ru", "8j", 0.0706, 0.2201, 0.5], ["B", "4g", 0.3793, 0.8793, 0], ["Sb", "2a", 0, 0, 0]], "relaxed_in": "r²SCAN", "before_relaxation": {"source": "a guess, made by putting other elements into another crystal's structure, and relaxing or resizing it with learned potentials", "space_group": "P4/mbm", "cell": {"a": 9.466, "c": 3.11}, "sites": [["Zr", "4g", 0.1751, 0.6751, 0], ["Ru", "2c", 0, 0.5, 0.5], ["Ru", "8j", 0.0722, 0.2203, 0.5], ["B", "4g", 0.3792, 0.8792, 0], ["Sb", "2a", 0, 0, 0]]}}, "notes_on_the_results": {"notes": ["The formation energy is relative to ω-Zr (lower in r²SCAN than its usual form), hcp Ru, α-rhombohedral B and rhombohedral Sb.", "The relaxed crystal is itself among the listed phases, one built by analogy with a form of Zr₂TaRu₅B₂.", "No lower state came from starting with parallel spins."]}, "run_times": {"relaxation_and_ground_state": ["The learned potential PET-MAD, first guess at the structure, which DFT may not use (20 atoms): 9 s on 4 vCPUs (Intel Xeon).", "r²SCAN single point, 4 runs (20 atoms): from 15 s (112 k-points, light settings) to 46 s (112 k-points, spin-polarised, light settings) on 4 vCPUs (Intel Xeon), summing to 2.3 min.", "r²SCAN single point (20 atoms, 324 k-points): 9 s on 16 vCPUs (AMD EPYC).", "r²SCAN relaxation (20 atoms, 144 k-points, 5 steps): 11 s on 16 vCPUs (AMD EPYC).", "r²SCAN single point with band energies (20 atoms, 162 k-points, bands at 108 k-points): 19 s on 16 vCPUs (Intel Xeon).", "r²SCAN single point with density of states (20 atoms, 90 k-points, 720-point k-mesh for the density of states): 11 s on 16 vCPUs (AMD EPYC).", "r²SCAN+SOC single point with density of states (20 atoms, 90 k-points, 720-point k-mesh for the density of states): 80 s on 16 vCPUs (Intel Xeon).", "Together these used 45 vCPU-minutes."]}}